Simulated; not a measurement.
{"formula": "PdPt7Bi2As2", "space_group": "I4/mmm", "property": "orbital make-up of the electronic states", "method": {"name": "r²SCAN, with Löwdin's projections of the states", "program": "our DFT code", "known_error": "In our tests on 61 crystals, our DFT code and VASP agreed within 0.05 eV on a centre and 1 point on a share nine times in ten, but another choice of orbitals often changes a share by 10 to 60% of itself, and typically moves a centre by 0.1 eV, or by 0.3 for an early metal's d and 0.7 for a metal's p."}, "notes": ["Our DFT code projects the states on free atoms' orbitals, made orthogonal by Löwdin's method, and our own script averages over energy, so counts and shares are approximate.", "A shell's centre is the mean energy of the middle 80% of its filled states, over all its element's atoms, and its marks are the means around their 10% and 90% points. Its count includes its share of the bonds, so a formally empty shell has one too.", "Energies are from the Fermi level, and states are counted down to −12 eV, or −17 for Bi 6s, Bi 6p, As 4s and As 4p. A shell may have gaps between its marks, so its centre is a mean and needn't be a level. Weight in a distant band can pull a mark far out, and the centre too.", "Densities of states are of both spins, and are converged to about 5%, except beside narrow peaks and in dips. Those at the Fermi level are averaged over about 0.1 eV, so beside a steep edge they take in its tail.", "The rest of the states lies in shells that aren't named, such as most elements' outer s, or in no orbital, as between the atoms. Most metals' empty p shells aren't projected on, so their neighbours' counts and shares take in part of that weight.", "These states are calculated without spin–orbit coupling, which would split Bi 6p and Pt 5d."], "structure": {"cell": {"a": 3.946, "c": 30.204}, "sites": [["Pd", "2a", 0, 0, 0], ["Pt", "2b", 0, 0, 0.5], ["Pt", "4e", 0, 0, 0.3038], ["Pt", "8g", 0, 0.5, 0.0673], ["Bi", "4e", 0, 0, 0.2111], ["As", "4e", 0, 0, 0.3841]], "relaxed_in": "r²SCAN", "starting_structure": "a calculated one from the Alexandria database"}, "values": {"filled_shells": {"Pd 4d": {"electrons_per_atom": 9.2, "centre_eV": -2.63, "lower_mark_eV": -5.2, "upper_mark_eV": -0.6}, "Pt 5d": {"electrons_per_atom": 8.9, "centre_eV": -3.39, "lower_mark_eV": -5.7, "upper_mark_eV": -1.1}, "Bi 6s": {"electrons_per_atom": 1.9, "centre_eV": -11.06, "lower_mark_eV": -12.6, "upper_mark_eV": -4.6}, "Bi 6p": {"electrons_per_atom": 3.0, "centre_eV": -3.55, "lower_mark_eV": -6.3, "upper_mark_eV": -0.7}, "As 4s": {"electrons_per_atom": 1.7, "centre_eV": -11.89, "lower_mark_eV": -13.0, "upper_mark_eV": -4.2}, "As 4p": {"electrons_per_atom": 3.3, "centre_eV": -4.67, "lower_mark_eV": -7.0, "upper_mark_eV": -1.2}}, "states_at_the_fermi_level_per_eV_per_atom": 0.55, "mean_states_per_eV_per_atom_in_ranges_from_the_fermi_level": {"−1.5 to 0 eV": 0.82, "−0.3 to 0 eV": 0.64, "0 to 0.3 eV": 0.46, "0 to 1.5 eV": 0.42}, "shares_at_the_fermi_level_percent": {"Pt 5d": 48, "Pd 4d": 15, "Bi 6p": 13, "As 4p": 11, "Bi 6s": 1, "As 4s": 1, "the rest": 10}, "states_at_the_fermi_level_per_eV_per_atom_of_its_element": {"Pd 4d": 0.98, "Pt 5d": 0.45, "Bi 6s": 0.048, "Bi 6p": 0.44, "As 4s": 0.044, "As 4p": 0.36}}, "ground_state": {"method": "r²SCAN", "program": "our DFT code", "energy_above_hull_meV_per_atom": 10, "magnetic_order": "none"}, "notes_on_the_results": {"notes": ["Within 1.5 eV of the Fermi level the density of states, per eV and atom and averaged over about 0.1 eV, is highest (1.16) at −0.70 eV. Within 1.5 eV of the Fermi level it is lowest (0.35) at +1.15 eV."]}, "run_times": {"this_property": ["Our DFT code, r²SCAN single point with density of states (12 atoms, 9×9×9 k-mesh, 17×17×17 k-mesh for the density of states): 63 s on 16 vCPUs (AMD EPYC)."]}}